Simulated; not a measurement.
{"formula": "LuNiC2", "space_group": "Amm2", "property": "relaxed structure and ground state", "method": {"name": "revPBE", "program": "dft", "in_general": "The crystal is relaxed with density functional theory in a plane-wave PAW code, using revPBE, a GGA functional, with spin. DFT starts from a learned potential's guess (PET-MAD or PET-OMat) where that lies near the starting structure, and from the starting structure too where the guess goes far. A few collinear magnetic orders are tried wherever a moment survives, and the relaxation keeps the starting symmetry unless such an order lowers it. All this is at 0 K, for perfectly ordered crystals, without zero-point energy, spin–orbit coupling, a Hubbard U or long-range dispersion forces."}, "structure": {"cell": {"a": 3.508, "b": 4.512, "c": 5.989}, "sites": [["Lu", "2a", 0, 0, 0], ["Ni", "2b", 0.5, 0, 0.3888], ["C", "4e", 0.5, 0.1528, 0.7001]], "relaxed_in": "revPBE", "starting_structure": "a calculated one from the Materials Project", "before_relaxation": {"space_group": "Amm2", "cell": {"a": 3.448, "b": 4.457, "c": 5.914}, "sites": [["Lu", "2a", 0, 0, 0], ["Ni", "2b", 0.5, 0, 0.3907], ["C", "4e", 0.5, 0.1541, 0.7007]]}}, "values": {"volume_Å3_per_atom": 11.85, "density_g_per_cm3": 9.03, "formation_energy_eV_per_atom": -0.27, "band_gap_eV": 0.0, "magnetic_order": "none"}, "notes_on_the_results": {"notes": ["Relaxed LuNiC₂: space group Amm2, 4 atoms in the primitive cell, 11.85 Å³ per atom, 9.03 g/cm³", "Neighbours: Lu has 8 C (4 at 2.60 and 4 at 2.64 Å) and 6 Ni (2 at 2.92 and 4 at 2.93 Å). Ni has 4 C (2 at 1.93 and 2 at 1.99 Å) and 6 Lu (2 at 2.92 and 4 at 2.93 Å). C has 1 C at 1.38 Å, 2 Ni at 1.93 and 1.99 Å and 4 Lu (2 at 2.60 and 2 at 2.64 Å). The shortest Lu–Lu distance is 3.51 Å and Ni–Ni 3.51 Å.", "Formation energy: −0.270 eV per atom, from hcp Lu (space group P6_3/mmc), ferromagnetic fcc Ni (space group Fm-3m) and graphite (space group P6_3/mmc).", "Magnetism: no moments. No lower state came from starting with parallel spins.", "Band gap (revPBE): none, so it is a metal. The density of states at the Fermi level, averaged over about 0.1 eV, is 0.26 per eV per atom."]}, "run_times": {"this_calculation": ["revPBE single point, 4 runs (4 atoms): from 7 s (192 k-points, spin-polarised) to 18 s (640 k-points, spin-polarised, light settings) on 4 vCPUs (Intel Xeon), summing to 50 s.", "revPBE relaxation (4 atoms, 900 k-points, 6 steps): 11 s on 4 vCPUs (AMD EPYC).", "revPBE relaxation (4 atoms, 4,500 k-points, 5 steps): 12 s on 16 vCPUs (AMD EPYC).", "revPBE single point with band energies (4 atoms, 972 k-points, bands at 674 k-points): 22 s on 4 vCPUs (Intel Xeon).", "Together these used 8.7 vCPU-minutes."]}}